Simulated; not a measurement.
{"formula": "LiCaAlSi2", "space_group": "I-4m2", "property": "electric field gradients and quadrupole couplings", "method": {"name": "r²SCAN", "program": "dft", "known_error": "In our tests on 74 crystals, 83 quadrupole couplings of various elements lay typically 10% from the measured ones, and within 25% four times in five, though small ones can be far off."}, "notes": ["The gradients are for atoms at rest. Vzz is the tensor's principal value of largest size. A coupling is the size of eQVzz/h, for the isotope's tabulated quadrupole moment Q (Stone, IAEA, INDC(NDS)-0833, 2021)."], "caution": "Some of these results are doubtful; see the notes after them.", "values": {"sites": {"Li": {"Vzz_1e21_V_per_m2": -0.08, "asymmetry": 0.0, "isotope": "7Li", "quadrupole_coupling_size_MHz": 0.08, "highest_NQR_line_MHz": 0.04}, "Ca": {"Vzz_1e21_V_per_m2": 1.12, "asymmetry": 0.0, "isotope": "43Ca", "quadrupole_coupling_size_MHz": 1.1, "highest_NQR_line_MHz": 0.236}, "Al": {"Vzz_1e21_V_per_m2": -0.41, "asymmetry": 0.0, "Vzz_axis": "along c", "isotope": "27Al", "quadrupole_coupling_size_MHz": 1.44, "highest_NQR_line_MHz": 0.433}, "Si": {"Vzz_1e21_V_per_m2": -3.53, "asymmetry": 0.44}}}, "structure": {"cell": {"a": 4.192, "c": 10.567}, "sites": [["Li", "2a", 0, 0, 0], ["Ca", "2c", 0, 0.5, 0.25], ["Al", "2b", 0, 0, 0.5], ["Si", "4f", 0, 0.5, 0.6383]], "relaxed_in": "r²SCAN", "starting_structure": "a calculated one from the Alexandria database"}, "ground_state": {"method": "r²SCAN", "program": "dft", "energy_above_hull_meV_per_atom": 0, "magnetic_order": "none"}, "notes_on_the_results": {"notes": ["By Löwdin's projections, Al's p orbital along the axis of Vzz holds 0.76 electrons, and the two across it 0.75 each on average. These counts move charge from anions to cations, so they compare only between sites with like neighbours, and to about 0.03 electron. In our tests an imbalance of under 0.2 electron followed the gradient poorly.", "At Li, Ca and Si, a coarser mesh of k-points may change the gradient by up to a quarter, or by 0.04 × 10²¹ V/m² where it is small."]}, "run_times": {"this_property": ["r²SCAN single point with electric field gradients, 2 runs (5 atoms): 6 s (1,944 k-points) and 11 s (4,608 k-points) on 4 vCPUs (AMD EPYC).", "r²SCAN single point (5 atoms, 972 k-points): 5 s on 4 vCPUs (AMD EPYC).", "Together these used 88 vCPU-seconds."]}}